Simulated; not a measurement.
{"formula": "GaNbO4", "space_group": "C2/m", "property": "point defect", "of": {"defect": "Nb on Ga's site"}, "method": {"name": "DD-RSH-CAM supercell at one k-point, with the atoms held where r²SCAN left them after a search in PBEsol, and corrected for its size, with a higher spin's energy counted from its closed shell's by a second code", "program": "VASP 6.6.1, with our DFT code for the band gap and the permittivities, our DFT code for the energy of a higher spin against its closed shell, and pydefect 0.10.1 for the correction", "known_error": "This sort of defect wasn't checked systematically, but donors' levels deeper than 0.1 eV were 0.4 eV from measured ones on average, and anion vacancies' 0.2 eV. None of those checks against measurement had a state whose energy was counted from its closed shell's by a second code, as one is here."}, "notes": ["Charges from +2 to −4 were calculated, in a supercell of 72 atoms whose images lie 9.5 Å apart. There, at one mean-value k-point, away from Γ, VASP relaxed 27 defect structures with PBEsol, and then, with r²SCAN, the best at each charge that the defect held. A relaxation stops, often at its first step in the second functional, once it is predicted to gain under 4 meV more in the first or 8 meV in the second, and that gain is counted. One that runs out of steps may have up to 50 meV left. The size correction (after Kumagai and Oba) uses a static permittivity of 11.7 to 18.9 by axis.", "VASP then ran DD-RSH-CAM on six of the defect's structures and on the perfect cell, with the atoms held. Those are the states that were stable in r²SCAN or might become so, and the hybrid hasn't tested any other charge. The valence-band top is the perfect cell's highest level, moved by r²SCAN's step from its k-point to the true top, and the gap of 6.5 eV is DD-RSH-CAM's by our DFT code. DD-RSH-CAM's share of exact exchange falls from 100% at short range to 24% at long range, which is the inverse of the crystal's electronic permittivity, and is half way between at 0.3 Å. Where a band edge is made of d levels whose shell isn't full, DD-RSH-CAM's gap can be far too wide: by 1 to 3 eV in the monoxides from MnO to NiO (Liu et al., 2020, J. Phys.: Condens. Matter 32, 015502). In our tests it is 0.7 eV too wide in TiO₂, whose shell is empty, and in LiCoO₂, whose cobalt has no moment, it is 6.5 eV where HSE06 gives 4.2.", "Where Nb has a partly filled d or f shell, its levels are less sure, since its structures and spins are r²SCAN's, and a hybrid too can misplace such a shell.", "The remaining notes are on the crystal's structure and ground state.", "In a wide-gap oxide of Ti, V, Nb, Ta, Mo or W, the gap in r²SCAN is typically 0 to 15% below the measured edge of absorption, by our tests."], "caution": "Some of these results are doubtful; see the notes after them.", "structure": {"cell": {"a": 12.491, "b": 3.795, "c": 6.622, "beta": 107.9}, "sites": [["Ga", "4i", 0.1976, 0, 0.316], ["Nb", "4i", 0.1035, 0, 0.7323], ["O", "4i", 0.0543, 0, 0.3649], ["O", "4i", 0.1379, 0, 0.0162], ["O", "4i", 0.259, 0, 0.6454], ["O", "4i", 0.3621, 0, 0.2979]], "relaxed_in": "r²SCAN", "starting_structure": "a measured one from the Crystallography Open Database"}, "values": {"host_band_gap_eV": 6.5, "stable_charges": [2, 1, 0, -1, -2], "transition_levels": [{"charges": "+2/+1", "above_valence_band_eV": 4.47, "below_conduction_band_eV": 2.03}, {"charges": "+1/0", "above_valence_band_eV": 5.14, "below_conduction_band_eV": 1.37}, {"charges": "0/-1", "above_valence_band_eV": 5.6, "below_conduction_band_eV": 0.9}, {"charges": "-1/-2", "above_valence_band_eV": 5.67, "below_conduction_band_eV": 0.83}]}, "ground_state": {"method": "r²SCAN", "program": "our DFT code", "energy_above_hull_meV_per_atom": 0, "magnetic_order": "none"}, "notes_on_the_results": {"notes": ["As the Fermi level rises through the gap, the defect's charge goes from +2 to +1, then 0, then −1, then −2. (+2/+1) lies 4.47 eV above the valence-band top and 2.03 eV below the conduction-band bottom. (+1/0) lies 5.14 eV above the valence-band top and 1.37 eV below the conduction-band bottom. (0/−1) lies 5.60 eV above the valence-band top and 0.90 eV below the conduction-band bottom. (−1/−2) lies 5.67 eV above the valence-band top and 0.83 eV below the conduction-band bottom.", "At a charge of +2, it has 6 O at 1.87 to 2.19 Å, where Ga had 6 O at 1.89 to 2.10 Å. At a charge of +1, with one unpaired electron and 71% of the atoms' spin on one Nb, it has 6 O at 1.89 to 2.20 Å, where Ga had 6 O at 1.89 to 2.10 Å. At a charge of 0, with two unpaired electrons and 80% of the atoms' spin on three Nb, it has 6 O at 1.87 to 2.21 Å, where Ga had 6 O at 1.89 to 2.10 Å. At a charge of −1, with one unpaired electron and 63% of the atoms' spin on two Nb, it has 6 O at 1.85 to 2.22 Å, where Ga had 6 O at 1.89 to 2.10 Å, and lies 0.3 Å off the site. At a charge of −2, with two unpaired electrons and 67% of the atoms' spin on two Nb, it has 6 O at 1.88 to 2.24 Å, where Ga had 6 O at 1.89 to 2.10 Å, and lies 0.3 Å off the site.", "Where a closed shell's last filled and first empty orbitals lay close in energy and were at least partly localised, our DFT code relaxed it in r²SCAN both without spin and as a triplet. For the charge of −2, where they lay 0.36 eV apart, the triplet was then relaxed in VASP too, and there it lies 0.16 eV lower than the closed shell, and so takes its place. Our DFT code then ran DD-RSH-CAM on both spins, each held at its own structure in r²SCAN. The higher spin's energy is VASP's for the closed shell plus our DFT code's difference, and its atoms' spins are our DFT code's, by Hirshfeld's partition. In DD-RSH-CAM the triplet at −2 is 0.46 eV lower than the closed shell, and takes its place. No state with opposed spins and no net moment was sought.", "At a charge of −1, DD-RSH-CAM leaves a force of 2.4 eV/Å, net of any in the perfect cell, on an atom, so that state might gain up to some tenths of an eV by relaxing.", "Each charge's spin was chosen in PBEsol, unless a triplet was run as above, and at a k-point that splits degenerate levels, so a higher one may be the true one. Only the nearest neighbours are listed, so longer bonds may be left out.", "The charge −1 is stable by only 0.04 eV, which is within this method's error, so it may not be stable at all. In the study in r²SCAN, the last electron at a charge of −1 and −2 is bound hardly more deeply, if at all, than one that traps itself in the perfect crystal, which gains 0.35 eV with its self-interaction avoided. So it may belong or pass to the host, and those charges may not be stable.", "The remaining notes are on the crystal's structure and ground state.", "The crystal's relaxation began in space group C2 with 12 atoms in the primitive cell, and ended within 0.03 Å of the higher symmetry of space group C2/m."]}, "run_times": {"this_property": ["Our DFT code, r²SCAN DFPT permittivity and Born charges with their ground state (12 atoms, 72 k-points, further k-points of its own for the field's response): 8 s on 16 vCPUs (AMD EPYC).", "Our DFT code, RPA@r²SCAN dielectric matrix at one q-point with its ground state (12 atoms, 4 k-points, 1,340 empty bands, 150 eV screening cutoff): 20 s on 16 vCPUs (AMD EPYC).", "Our DFT code, DD-RSH-CAM single point (12 atoms, 36 k-points): 24 s on 16 vCPUs (AMD EPYC).", "Our DFT code, DD-RSH-CAM's screened stand-in single point with band energies (12 atoms, 36 k-points, bands at 6 k-points): 53 s on 16 vCPUs (AMD EPYC).", "Our DFT code, r²SCAN single point (12 atoms, 72 k-points): 6 s on 4 vCPUs (AMD EPYC).", "Our DFT code, HSE06 single point with band energies (12 atoms, 36 k-points, bands at 6 k-points): 44 s on 16 vCPUs (AMD EPYC).", "Our DFT code, r²SCAN single point with band energies (12 atoms, 135 k-points, bands at 4 k-points): 9 s on 4 vCPUs (AMD EPYC).", "Our DFT code, r²SCAN DFPT Γ-point phonons, permittivity and Born charges with their ground state (12 atoms, 72 k-points, further k-points of its own for the field's response): 23 s on 16 vCPUs (AMD EPYC).", "pydefect, finite-size charge corrections, 34 runs: 2 to 5 s each on 4 vCPUs (AMD EPYC), summing to 81 s.", "Our DFT code, r²SCAN relaxation of a supercell's atoms, to compare its spins, 2 runs (72 atoms, 1 k-point): 2.6 min (4 steps) and 8.3 min (spin-polarised, 6 steps) on 4 vCPUs (Intel Xeon).", "Our DFT code, DD-RSH-CAM single point of a supercell, to compare its spins, 2 runs (72 atoms, 1 k-point): 7.7 min and 55 min (spin-polarised) on 4 vCPUs (Intel Xeon).", "Its runs, timed or not, include those on the perfect crystal, and the semilocal search for the defect's structures."]}}